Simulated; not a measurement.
{"formula": "Ba2Au4InAl3", "space_group": "P-4m2", "property": "Mössbauer parameters", "of": {"nucleus": "197Au"}, "method": {"name": "r²SCAN", "program": "dft", "known_error": "Those of linear gold(I) were 11 to 38% too small, and those of square-planar gold(III) up to 1.9 mm/s off, most of all where the measured one is near zero."}, "notes": ["Spin–orbit coupling is left out, which can move the gradients at and beside Au and In. In our tests it moved some heavy elements' by next to nothing, and Bi's in Bi₂Se₃ by over half.", "The line was fitted to shifts from −1.47 to +2.45 mm/s, so one outside that range may be further off."], "values": {"sites": {"Au1": {"isomer_shift_mm_per_s": null, "quadrupole_splitting_mm_per_s": 1.94, "Vzz_1e21_V_per_m2": 18.3, "asymmetry": 0, "Vzz_axis": "along c"}, "Au2": {"isomer_shift_mm_per_s": null, "quadrupole_splitting_mm_per_s": 1.83, "Vzz_1e21_V_per_m2": 17.3, "asymmetry": 0, "Vzz_axis": "along c"}, "Au3": {"isomer_shift_mm_per_s": null, "quadrupole_splitting_mm_per_s": -0.42, "Vzz_1e21_V_per_m2": -3.64, "asymmetry": 0.71, "Vzz_axis": "along c (towards a neighbouring Al)"}}}, "structure": {"cell": {"a": 4.728, "c": 10.551}, "sites": [["Ba", "2g", 0, 0.5, 0.2451], ["Au", "1a", 0, 0, 0], ["Au", "1b", 0.5, 0.5, 0], ["Au", "2g", 0, 0.5, 0.6396], ["In", "1c", 0.5, 0.5, 0.5], ["Al", "1d", 0, 0, 0.5], ["Al", "2g", 0, 0.5, 0.8874]], "relaxed_in": "r²SCAN", "starting_structure": "a calculated one from the Alexandria database"}, "ground_state": {"method": "r²SCAN", "program": "dft", "energy_above_hull_meV_per_atom": 62, "magnetic_order": "none"}, "notes_on_the_results": {"notes": ["The parameters are for atoms at rest. Velocities are for the γ ray of 77.3 keV. The splitting has the sign of eQVzz, for the ground level's tabulated quadrupole moment Q of +547 mb (Stone, IAEA, INDC(NDS)-0833, 2021). A site's number counts its element's sites in the structure's order.", "At Au1 the isomer shift comes out as +5.19 mm/s.", "At Au2 the isomer shift comes out as +5.20 mm/s.", "At Au3 the isomer shift comes out as +4.76 mm/s.", "By Löwdin's projections in the DFT code, Au1's d orbitals hold 9.63 electrons, and dxy + dx²−y² − (dxz + dyz)/2 − dz² is −0.02, with z along the axis of Vzz; Au2's d orbitals hold 9.62 electrons, and dxy + dx²−y² − (dxz + dyz)/2 − dz² is −0.02, with z along the axis of Vzz; Au3's d orbitals hold 9.59 electrons, and dxy + dx²−y² − (dxz + dyz)/2 − dz² is 0.00, with z along the axis of Vzz. These counts move charge from anions to cations, so they compare only between sites with like neighbours, and to about 0.03 electron. A positive imbalance makes Vzz more positive, but uneven p orbitals, which aren't counted, often outweigh it.", "The isomer shift is against a source in Pt, from the density at the nucleus by a straight line that is fitted to the measured shifts of 12 sites. It misses those by nearly a fifth of their range, so the shift isn't given as a value."]}, "run_times": {"this_property": ["r²SCAN single point with electric field gradients (10 atoms, 1,620 k-points): 2.6 min on 4 vCPUs (Intel Xeon).", "r²SCAN single point with electric field gradients on a coarser k-mesh as a check (10 atoms, 768 k-points): 86 s on 4 vCPUs (Intel Xeon).", "r²SCAN single point (10 atoms, 384 k-points): 36 s on 4 vCPUs (AMD EPYC).", "Together these used 18 vCPU-minutes."]}}